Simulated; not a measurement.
{"formula": "HfTiMoZn", "space_group": "P4mm", "property": "orbital make-up of the electronic states", "method": {"name": "r²SCAN, with Löwdin's projections of the states", "program": "our DFT code", "known_error": "In our tests on 61 crystals, our DFT code and VASP agreed within 0.05 eV on a centre and 1 point on a share nine times in ten, but another choice of orbitals often changes a share by 10 to 60% of itself, and typically moves a centre by 0.1 eV, or by 0.3 for an early metal's d and 0.7 for a metal's p."}, "notes": ["Our DFT code projects the states on free atoms' orbitals, made orthogonal by Löwdin's method, and our own script averages over energy, so counts and shares are approximate.", "A shell's centre is the mean energy of the middle 80% of its filled states, over all its element's atoms, and its marks are the means around their 10% and 90% points. Its count includes its share of the bonds, so a formally empty shell has one too.", "In our tests against measurement (in arXiv:1505.05245 and arXiv:2007.11150), r²SCAN put the d states of Zn and Cd 1.6 to 3.2 eV too high.", "Energies are from the Fermi level, and states are counted down to −17 eV. A shell may have gaps between its marks, so its centre is a mean and needn't be a level. Weight in a distant band can pull a mark far out, and the centre too.", "Densities of states are of both spins, and are converged to about 5%, except beside narrow peaks and in dips. Those at the Fermi level are averaged over about 0.1 eV, so beside a steep edge they take in its tail.", "The rest of the states lies in shells that aren't named, such as most elements' outer s, or in no orbital, as between the atoms. Most metals' empty p shells aren't projected on, so their neighbours' counts and shares take in part of that weight.", "These states are calculated without spin–orbit coupling, which would split Hf 5d."], "values": {"filled_shells": {"Hf 5d": {"electrons_per_atom": 3.2, "centre_eV": -1.87, "lower_mark_eV": -4.3, "upper_mark_eV": -0.3}, "Ti 3d": {"electrons_per_atom": 2.9, "centre_eV": -1.37, "lower_mark_eV": -3.4, "upper_mark_eV": -0.2}, "Mo 4d": {"electrons_per_atom": 5.5, "centre_eV": -1.69, "lower_mark_eV": -3.2, "upper_mark_eV": -0.5}, "Zn 3d": {"electrons_per_atom": 9.9, "centre_eV": -7.17, "lower_mark_eV": -7.3, "upper_mark_eV": -7.0}}, "states_at_the_fermi_level_per_eV_per_atom": 0.85, "mean_states_per_eV_per_atom_in_ranges_from_the_fermi_level": {"−1.5 to 0 eV": 1.18, "−0.3 to 0 eV": 1.01, "0 to 0.3 eV": 0.72, "0 to 1.5 eV": 0.58}, "shares_at_the_fermi_level_percent": {"Ti 3d": 31, "Hf 5d": 23, "Mo 4d": 22, "Zn 3d": 1, "the rest": 23}, "states_at_the_fermi_level_per_eV_per_atom_of_its_element": {"Hf 5d": 0.8, "Ti 3d": 1.05, "Mo 4d": 0.76, "Zn 3d": 0.02}}, "structure": {"cell": {"a": 3.29, "c": 6.266}, "sites": [["Hf", "1a", 0, 0, 0], ["Ti", "1a", 0, 0, 0.4784], ["Mo", "1b", 0.5, 0.5, 0.2551], ["Zn", "1b", 0.5, 0.5, 0.7224]], "relaxed_in": "r²SCAN", "starting_structure": "a calculated one from the Alexandria database"}, "ground_state": {"method": "r²SCAN", "program": "our DFT code", "energy_above_hull_meV_per_atom": 14, "magnetic_order": "none"}, "notes_on_the_results": {"notes": ["Within 1.5 eV of the Fermi level the density of states, per eV and atom and averaged over about 0.1 eV, is highest (1.92) at −1.20 eV. It stays above half of that from −1.48 to −0.08 eV. Within 1.5 eV of the Fermi level it is lowest (0.24) at +0.90 eV."]}, "run_times": {"this_property": ["Our DFT code, r²SCAN single point with density of states (4 atoms, 726 k-points, 4,400-point k-mesh for the density of states): 32 s on 4 vCPUs (AMD EPYC)."]}}